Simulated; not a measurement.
{"formula": "CsTaB2O6", "space_group": "Pmn2_1", "property": "point defect", "of": {"defect": "B vacancy"}, "method": {"name": "r²SCAN supercell at one k-point, searched from several starting structures in PBEsol, corrected for its size, and set against HSE06's band edges", "program": "VASP 6.6.1, with our DFT code for the band edges and the permittivity, and pydefect 0.10.1 for the correction"}, "notes": ["Charges from +3 to −3 were calculated, in a supercell of 80 atoms whose images lie 10.9 Å apart. There, at one mean-value k-point, away from Γ, VASP relaxed 44 defect structures with PBEsol, and then, with r²SCAN, the best at each charge that the defect held. A relaxation stops, often at its first step in the second functional, once it is predicted to gain under 4 meV more in the first or 8 meV in the second, and that gain is counted. One that runs out of steps may have up to 50 meV left. The size correction (after Kumagai and Oba) uses a static permittivity of 10 to 22 by axis.", "The band edges are HSE06's, by our DFT code, 4.9 eV apart. Aligned by the mean electrostatic potential, HSE06's valence-band top lies 0.74 eV below r²SCAN's, and its conduction-band bottom 0.24 eV above r²SCAN's, whose gap is 3.95 eV with the supercell's settings. These values leave out spin–orbit coupling, which narrows the ground state's gap by 0.05 eV. Unless it is said below, a deep level stays put while those edges move, so its depth changes by that edge's shift.", "Each charge's spin was chosen at a k-point that splits degenerate levels, and in PBEsol unless another came close there, so a higher one may be the true one. Only the nearest neighbours are listed, so longer bonds may be left out.", "The remaining notes are on the crystal's structure and ground state.", "In a wide-gap oxide of Ti, V, Nb, Ta, Mo or W, the gap in r²SCAN is typically 0 to 15% below the measured edge of absorption, by our tests."], "caution": "Some of these results are doubtful; see the notes after them.", "structure": {"cell": {"a": 7.606, "b": 3.91, "c": 9.834}, "sites": [["Cs", "2a", 0, -0.0164, 0], ["Ta", "2a", 0, 0.5592, 0.3852], ["B", "4b", 0.1626, 0.4938, 0.6741], ["O", "2a", 0, 0.0382, 0.3827], ["O", "2a", 0, 0.4806, 0.7402], ["O", "4b", 0.1756, 0.5334, 0.5378], ["O", "4b", 0.1914, 0.5368, 0.2517]], "relaxed_in": "r²SCAN", "starting_structure": "a measured one from the Crystallography Open Database"}, "values": {"stable_charges": null, "transition_levels": null, "formation_energy_with_fermi_level_at_valence_band_top_eV": null, "formation_energy_with_fermi_level_in_mid_gap_eV": null}, "ground_state": {"method": "r²SCAN", "program": "our DFT code", "energy_above_hull_meV_per_atom": 0, "magnetic_order": "none"}, "notes_on_the_results": {"notes": ["The defect's levels aren't settled, since at a charge of −3 the whole cell rearranged. Started from the same rearrangement, the perfect supercell gains nothing that matters in PBEsol, so the rearrangement is the defect's own, and reaches too far for this cell.", "The study goes on without counting those runs of the defect, so none of the numbers below is settled. That leaves no calculated state at a charge of −3, though one there may be stable. It may lie far lower, so any formation energy below may be far too high, and any charge beyond those that were calculated is a guess. As the Fermi level rises through the gap, the defect's charge goes from +3 to +2, then +1, then −1, then −2. (+3/+2) lies 0.73 eV above the valence-band top and 4.21 eV below the conduction-band bottom. (+2/+1) lies 1.22 eV above the valence-band top and 3.71 eV below the conduction-band bottom. (+1/−1) lies 2.01 eV above the valence-band top and 2.93 eV below the conduction-band bottom. It takes more than one electron at once (negative U), and there the charge 0 lies 0.18 eV higher. (−1/−2) lies 3.30 eV above the valence-band top and 1.64 eV below the conduction-band bottom.", "At a charge of −2, with one unpaired electron and 86% of the atoms' spin on two O, its 3 nearest O (at first 1.35 to 1.40 Å away) move by up to 0.4 Å outwards and 0.1 Å inwards. At a charge of −1, its 3 nearest O (at first 1.35 to 1.40 Å away) move by up to 0.2 Å outwards and 0.1 Å inwards, and two O have formed a bond of 1.43 Å. At a charge of +1, one O atom nearby moves 1.2 Å away from the site, and then has 1 O at 1.49 Å, while one other O atom moves 0.6 Å, and 4 atoms have between them formed 2 O–O bonds of 1.45 to 1.49 Å. At a charge of +2, with one unpaired electron and 85% of the atoms' spin on two O, one O atom nearby moves 1.1 Å away from the site, and then has 1 O at 1.50 Å, while one other O atom moves 0.7 Å towards the site, and 4 atoms have between them formed 2 O–O bonds of 1.34 to 1.50 Å. At a charge of +3, with two unpaired electrons and 87% of the atoms' spin on four O, one O atom nearby moves 1.2 Å away from the site, and then has 1 O at 1.35 Å, while one other O atom moves 0.7 Å towards the site, and 4 atoms have between them formed 2 O–O bonds of 1.34 Å.", "Formation energy, not settled: 3.64 eV with the Fermi level in mid-gap (0.14 eV at the valence-band top and −0.47 eV at the conduction-band bottom), under the conditions of growth that favour the defect most, with a chemical potential, counted from the element at 0 K, of −5.15 eV for B, in equilibrium with O₂ gas at 1000 K and 1 bar, solid Cs₃Ta₅O₁₄ from the Materials Project and solid Cs₂B₄O₇ (structure by analogy). Under the conditions that favour it least, it costs 4.59 eV more. Where the energy is below zero, the defect would form until it had moved the Fermi level.", "At a charge of +1 the defect can capture an electron from the conduction-band bottom, which frees 2.75 eV. Its luminescence isn't settled, since with the atoms held the charge of 0 didn't stay on the defect, so these numbers are only for information. The atoms then move, by 5.5 amu^½ Å in mass-weighted distance, and give 2.82 eV to phonons, which is more than that, so it gives off no light. Of that relaxation, 0.26 eV is the correction for the cell's size, mostly for the ions' polarisation beyond it. The motion and its forces are only those within the cell. By the forces that set off that motion, the phonons' mean energy is 20 meV, and so the Huang–Rhys factor is 142. The two states' parabolas cross 0.00 eV up, which is the classical barrier to capture without light. Any error in HSE06's gap passes into these energies. This capture is at the level (+1/0), 2.19 eV above the valence-band top and 2.75 eV below the conduction-band bottom. That isn't among the levels above, since the state at a charge of 0 misses being stable by 0.18 eV where it comes nearest. In that state, with one unpaired electron and 88% of the atoms' spin on two O, its 3 nearest O (at first 1.35 to 1.40 Å away) move by up to 0.3 Å outwards and 0.2 Å inwards, and two O have formed a bond of 1.45 Å.", "At a charge of −3 at least one starting structure didn't settle, or rearranged the whole cell, and is left out. At a charge of −1 or above, the vacancy's holes can bond the anions around it in many ways. So further starting structures brought those anions together, or moved one towards the empty site. The most promising new structures, if any, were also relaxed in r²SCAN, and count where it finds them clearly lower. A still lower one isn't ruled out.", "These further numbers aren't settled. A state at a charge of −3 isn't counted, since the whole cell rearranged. If it is counted, then by r²SCAN's own states, at +3, +2, +1, 0, −1, −2 and −3, (−1/−3) lies 2.04 eV below the conduction-band bottom."], "on_the_method": {"known_error": "This sort of defect wasn't checked systematically, but donors' levels deeper than 0.1 eV were 0.4 eV from measured ones on average, and anion vacancies' 0.6 eV; formation energies were 0.5 eV off for Schottky and Frenkel pairs, nearly all in halides, and a like calculation of neutral oxygen vacancies was 0.8 eV off."}}, "run_times": {"this_property": ["Our DFT code, r²SCAN single point (20 atoms, 36 k-points): 14 s on 4 vCPUs (AMD EPYC).", "Our DFT code, HSE06 single point with band energies (20 atoms, 20 k-points, bands at 3 k-points): 68 s on 16 vCPUs (AMD EPYC).", "Our DFT code, r²SCAN single point with band energies (20 atoms, 72 k-points, bands at 4 k-points): 21 s on 4 vCPUs (AMD EPYC).", "Our DFT code, r²SCAN DFPT Γ-point phonons, permittivity and Born charges with their ground state (20 atoms, 36 k-points, further k-points of its own for the field's response): 64 s on 16 vCPUs (AMD EPYC).", "pydefect, finite-size charge corrections, 46 runs: 2 to 3 s each on 4 vCPUs, summing to 1.7 min.", "Its runs, timed or not, include those on the perfect crystal, and any on an element, but not those behind its hull of competing phases."]}}